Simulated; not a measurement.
{"formula": "Cs2RbSrF5", "space_group": "Immm", "property": "relaxed structure and formation energy", "method": {"name": "r²SCAN", "program": "dft", "known_error": "On oxides and halides in our tests, it missed measured formation enthalpies by 0.07 eV per atom and volumes by 1% on average. Its competing phases and elements may have used any of our builds. Put on one zero, their energies agreed within 0.13 meV per atom in nine of ten, but about one magnetic run in fifty ended in another state."}, "notes": ["A learned potential took the relaxation's first steps, and DFT finished it. No distortion of lower symmetry was looked for, except any that an order of spins or orbitals brings, so the crystal may be unstable against one.", "The hull is built from a list of measured and predicted phases of these elements, in the same method. Most of those were relaxed by a learned potential and then loosely by DFT, which in a few left the potential's cell as it was.", "A label such as F1 counts that element's sites, in the structure's order.", "The formation energy is relative to bcc Cs, bcc Rb, fcc Sr (ferromagnetic in r²SCAN, unlike the real metal; the moments lower that metal by about 8 meV per Sr atom) and F₂ molecules.", "Our list of phases has no other structure of this formula, so none was compared.", "The gap of a halide in r²SCAN is typically 25 to 35% too narrow, by our tests."], "values": {"formation_energy_eV_per_atom": -3.247, "energy_above_hull_meV_per_atom": 74, "cohesive_energy_eV_per_atom": 4.17, "band_gap_eV": 5.97, "gap_is_direct": false, "least_direct_gap_eV": 5.98, "density_g_per_cm3": 4.02, "volume_Å3_per_atom": 24.49, "magnetic_order": "none", "dimensions_of_bonding": 3, "is_polar": false, "nearest_neighbours_Å": {"Sr–F": 2.32, "Cs–F": 2.86, "Rb–F": 3.35}, "neighbours": {"Cs": "7 F (2 at 2.86, 1 at 3.06 and 4 at 3.15 Å)", "Rb": "10 F at 3.35 Å", "Sr": "6 F (2 at 2.32 and 4 at 2.40 Å) [SrF₆ octahedron]", "F1": "2 Sr at 2.32 Å (180° apart), 2 Cs at 3.06 Å and 2 Rb at 3.35 Å", "F2": "1 Sr at 2.40 Å, 3 Cs (1 at 2.86 and 2 at 3.15 Å) and 2 Rb at 3.35 Å"}, "shortest_distances_of_other_pairs_Å": {"Cs–Sr": 3.84}, "lowest_mixture_of_other_formulas": [{"formula": "CsF", "space_group": "Fm-3m", "share_of_atoms": 0.444, "formation_energy_eV_per_atom": -2.856, "structure_is_from": "the Materials Project"}, {"formula": "SrF2", "space_group": "Fm-3m", "share_of_atoms": 0.333, "formation_energy_eV_per_atom": -4.24, "structure_is_from": "the Materials Project"}, {"formula": "RbF", "space_group": "Fm-3m", "share_of_atoms": 0.222, "formation_energy_eV_per_atom": -2.87, "structure_is_from": "the Materials Project"}], "energy_above_that_mixture_meV_per_atom": 74}, "structure": {"cell": {"a": 4.638, "b": 6.691, "c": 14.203}, "sites": [["Cs", "4i", 0, 0, 0.2848], ["Rb", "2b", 0, 0.5, 0.5], ["Sr", "2d", 0.5, 0, 0.5], ["F", "2c", 0.5, 0.5, 0], ["F", "8l", 0, 0.2518, 0.1218]], "relaxed_in": "r²SCAN", "before_relaxation": {"source": "a calculated one from the Alexandria database", "space_group": "Immm", "cell": {"a": 4.705, "b": 6.856, "c": 14.295}, "sites": [["Cs", "4i", 0, 0, 0.2831], ["Rb", "2b", 0, 0.5, 0.5], ["Sr", "2d", 0.5, 0, 0.5], ["F", "2c", 0.5, 0.5, 0], ["F", "8l", 0, 0.2547, 0.1224]]}}, "notes_on_the_results": {"notes": ["Through its 6 F, Sr shares corners with 2 Sr (Sr–F–Sr 180°). That count leaves out Cs and Rb.", "No moments survive from a start with parallel spins.", "The band gap is indirect, from a point near k = (0.15, 0.19, 1) to Γ. The least direct gap lies at Γ. Here k is in the reciprocal axes of the conventional cell."]}, "run_times": {"relaxation_and_ground_state": ["The learned potential PET-MAD, first guess at the structure, which DFT may not use (9 atoms): 11 s on 4 vCPUs (AMD EPYC).", "r²SCAN single point, 2 runs (9 atoms): 14 s (48 k-points, spin-polarised) and 20 s (200 k-points) on 4 vCPUs (Intel Xeon).", "r²SCAN relaxation (9 atoms, 48 k-points, 5 steps): 17 s on 4 vCPUs (Intel Xeon).", "r²SCAN single point with band energies, 2 runs (9 atoms, 48 k-points): 15 s (bands at 35 k-points) and 40 s (bands at 79 k-points) on 4 vCPUs (Intel Xeon).", "Together these used 7.8 vCPU-minutes."]}}